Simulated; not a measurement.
{"formula": "Sr4Pd3Zn", "space_group": "Pmm2", "property": "Bader charges", "method": {"name": "r²SCAN, with Bader's analysis of the density", "program": "our DFT code", "known_error": "In our tests on over 100 crystals, our DFT code's and VASP's mean charges of an element differed by 0.01 e in the median, and by about 0.3 e at most, in perchlorates, where our DFT code's match a calculation with all the electrons."}, "notes": ["Sites are numbered by element in the order of the structure's list, and are given only where an element's atoms differ by 0.05 e or more.", "A Bader charge is not an oxidation state: in a salt it's usually smaller, and in an alloy it also counts how the atoms share the space.", "Our own script averages the atoms' charges, and gives any maximum of the density on a bond between two like atoms of a non-metal or metalloid to those atoms.", "Electrons between the atoms, as in an electride, count as an atom's unless the density has a maximum there."], "structure": {"cell": {"a": 4.344, "b": 4.513, "c": 11.562}, "sites": [["Sr", "1a", 0, 0, 0], ["Sr", "1b", 0, 0.5, 0.2945], ["Sr", "1c", 0.5, 0, 0.5097], ["Sr", "1d", 0.5, 0.5, 0.7736], ["Pd", "1a", 0, 0, 0.7157], ["Pd", "1b", 0, 0.5, 0.5707], ["Pd", "1c", 0.5, 0, 0.1977], ["Zn", "1d", 0.5, 0.5, 0.0903]], "relaxed_in": "r²SCAN", "starting_structure": "a calculated one from the Alexandria database"}, "values": {"mean_charges_e": {"Sr": 1.28, "Pd": -1.44, "Zn": -0.81}, "charges_of_unlike_sites_e": {"Pd1": -1.41, "Pd2": -1.41, "Pd3": -1.51}, "mean_basin_volumes_Å3": {"Sr": 22.0, "Pd": 35.7, "Zn": 31.4}}, "ground_state": {"method": "r²SCAN", "program": "our DFT code", "energy_above_hull_meV_per_atom": 21, "magnetic_order": "none"}, "run_times": {"this_property": ["Our DFT code, r²SCAN single point with Bader charges (8 atoms, 384 k-points): 50 s on 4 vCPUs (AMD EPYC)."]}}